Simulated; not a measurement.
{"formula": "CsBF4", "space_group": "Pnma", "property": "point defect", "of": {"defect": "S on F's site", "site": ["F", "4c", 0.4013, 0.25, 0.8405]}, "method": {"name": "r²SCAN supercell at one k-point, searched from several starting structures in PBEsol, corrected for its size, and set against HSE06's band edges", "program": "VASP 6.6.1, with our DFT code for the band edges and the permittivity, and pydefect 0.10.1 for the correction", "known_error": "Twenty-four acceptors' levels were 0.26 eV from measured ones on average, and mostly too deep; formation energies were 0.5 eV off for Schottky and Frenkel pairs, nearly all in halides, and a like calculation of neutral oxygen vacancies was 0.8 eV off."}, "notes": ["The remaining notes are on the crystal's structure and ground state.", "The gap of a halide in r²SCAN is typically 25 to 35% too narrow, by our tests."], "caution": "Some of these results are doubtful; see the notes after them.", "structure": {"cell": {"a": 9.73, "b": 5.702, "c": 7.653}, "sites": [["Cs", "4c", 0.1967, 0.25, 0.1559], ["B", "4c", 0.0406, 0.25, 0.7047], ["F", "4c", 0.1237, 0.25, 0.556], ["F", "4c", 0.4013, 0.25, 0.8405], ["F", "8d", 0.0693, 0.0494, 0.806]], "relaxed_in": "r²SCAN", "starting_structure": "a measured one from the Crystallography Open Database"}, "values": {"stable_charges": null, "transition_levels": null, "formation_energy_with_fermi_level_at_valence_band_top_eV": null, "formation_energy_with_fermi_level_in_mid_gap_eV": null}, "ground_state": {"method": "r²SCAN", "program": "our DFT code", "energy_above_hull_meV_per_atom": 0, "magnetic_order": "none"}, "notes_on_the_results": {"notes": ["Charges from +3 to −1 were calculated, in a supercell of 48 atoms whose images lie 9.5 Å apart. There, at one mean-value k-point, away from Γ, VASP relaxed 19 defect structures with PBEsol, and then, with r²SCAN, the best at each charge that the defect held. A relaxation stops, often at its first step in the second functional, once it is predicted to gain under 4 meV more in the first or 8 meV in the second, and that gain is counted. One that runs out of steps may have up to 50 meV left. The size correction (after Kumagai and Oba) uses a static permittivity of 4.2 to 5.4 by axis. Of three sites it is on the one that is lowest at a charge of −1, by 0.07 and 0.50 eV in PBEsol. Its other charges were started only there, and on another site its levels may differ.", "The band edges are HSE06's, by our DFT code, 10.0 eV apart. Aligned by the mean electrostatic potential, HSE06's valence-band top lies 1.15 eV below r²SCAN's, and its conduction-band bottom 0.16 eV above r²SCAN's, whose gap is 8.74 eV with the supercell's settings. Unless it is said below, a deep level stays put while those edges move, so its depth changes by that edge's shift.", "The defect's levels aren't settled, since at a charge of +3 the whole cell rearranged.", "The study goes on without counting those runs of the defect, so none of the numbers below is settled. As the Fermi level rises through the gap, the defect's charge goes from +3 to +2, then +1, then 0, then −1. (+3/+2) lies 1.72 eV above the valence-band top and 8.32 eV below the conduction-band bottom. (+2/+1) lies 2.39 eV above the valence-band top and 7.64 eV below the conduction-band bottom. (+1/0) lies 3.51 eV above the valence-band top and 6.53 eV below the conduction-band bottom. (0/−1) lies 5.98 eV above the valence-band top and 4.06 eV below the conduction-band bottom.", "At a charge of −1, it has 1 B at 1.83 Å, where F had 1 B at 1.40 Å, and lies 0.8 Å off the site, and one F atom has moved 1.1 Å away from the defect's site. At a charge of 0, with one unpaired electron and 88% of the atoms' spin on one S, it has 1 B at 1.91 Å, where F had 1 B at 1.40 Å, and lies 0.8 Å off the site, and one F atom has moved 1.0 Å away from the defect's site. At a charge of +1, it has 1 B at 1.98 Å and 2 F at 1.99 to 2.03 Å, where F had 1 B at 1.40 Å, and lies 1.4 Å off the site, and 2 F atoms have moved 2.5 to 3.0 Å off their sites. At a charge of +2, with one unpaired electron and 72% of the atoms' spin on one S, it has 1 F at 1.60 Å, where F had 1 B at 1.40 Å (of which 1 B is now 2.03 Å away), and lies 1.8 Å off the site, and 2 F atoms have moved 2.0 to 2.5 Å towards the defect's site. At a charge of +3, it has 2 F at 1.59 to 1.63 Å, where F had 1 B at 1.40 Å (of which 1 B is now 2.13 Å away), and lies 1.1 Å off the site, and 2 F atoms have moved 1.8 to 2.0 Å towards the defect's site.", "Formation energy, not settled: 1.81 eV with the Fermi level in mid-gap (−5.81 eV at the valence-band top and −2.25 eV at the conduction-band bottom), under the conditions of growth that favour the defect most, with chemical potentials, counted from the elements at 0 K, of 0.00 eV for S and −3.80 eV for F, in equilibrium with elemental S and solid Cs₃B₃S₁₀ (structure by analogy). Where the energy is below zero, the defect would form until it had moved the Fermi level.", "At a charge of −1 the defect can capture a hole from the valence-band top, which frees 5.98 eV. Its luminescence isn't settled, since its levels aren't, so these numbers are only for information. The atoms then move, by 6.4 amu^½ Å in mass-weighted distance, and give 1.17 eV to phonons, so the emission peaks at 4.81 eV. Of that relaxation, 0.66 eV is the correction for the cell's size, mostly for the ions' polarisation beyond it. The motion and its forces are only those within the cell. By the forces that set off that motion, the phonons' mean energy is 77 meV, and so the Huang–Rhys factor is 15. That makes the band 0.71 eV wide at half its height in the cold, and 0.74 eV at 300 K. The two states' parabolas cross 4.9 eV up, which is the classical barrier to capture without light. Any error in HSE06's gap passes into these energies.", "At a charge of +3, +1 and 0 at least one starting structure didn't settle, or rearranged the whole cell, and is left out.", "These further numbers aren't settled. Another state at a charge of +3 isn't counted, since the whole cell rearranged. If it is counted, then by r²SCAN's own states, at +3, +2, +1, 0 and −1, (+3/+1) lies 2.60 eV above the valence-band top.", "No charge more positive than +3 was calculated, though it may reach one, so a level may be missing, and the formation energy too high. Only the nearest neighbours are listed, so longer bonds may be left out.", "The remaining notes are on the crystal's structure and ground state.", "Learned potentials relaxed some other structures of this formula and put them higher, and DFT didn't calculate them, so one may still be lower."]}, "run_times": {"this_property": ["Our DFT code, r²SCAN single point (24 atoms, 24 k-points): 24 s on 4 vCPUs (Intel Xeon).", "Our DFT code, HSE06 single point (24 atoms, 18 k-points): 45 s on 16 vCPUs (AMD EPYC).", "Our DFT code, r²SCAN single point with band energies (24 atoms, 54 k-points, bands at 4 k-points): 34 s on 4 vCPUs (Intel Xeon).", "Our DFT code, r²SCAN DFPT Γ-point phonons, permittivity and Born charges with their ground state (24 atoms, 24 k-points, further k-points of its own for the field's response): 32 s on 16 vCPUs (AMD EPYC).", "pydefect, finite-size charge corrections, 24 runs: 2 to 4 s each on 4 vCPUs, summing to 53 s.", "Its runs, timed or not, include those on the perfect crystal, and any on an element, but not those behind its hull of competing phases."]}}